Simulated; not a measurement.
{"formula": "HfCo2Cu", "space_group": "P4/mmm", "property": "relaxed structure and formation energy", "method": {"name": "r²SCAN", "program": "dft", "known_error": "On magnetic metals in our tests, it missed measured formation enthalpies by 0.08 eV per atom and volumes by 2% on average. Its competing phases and elements may have used any of our builds. Put on one zero, their energies agreed within 0.13 meV per atom in nine of ten, but about one magnetic run in fifty ended in another state."}, "notes": ["A learned potential took the relaxation's first steps, and DFT finished it. No distortion of lower symmetry was looked for, except any that an order of spins or orbitals brings, so the crystal may be unstable against one.", "The values with spin–orbit coupling rest on a further run, with no atom moved and the spins started along c. All the others leave it out.", "The hull is built from a list of measured and predicted phases of these elements, in the same method. Most of those were relaxed by a learned potential and then loosely by DFT, which in a few left the potential's cell as it was.", "In our tests the cohesive energies of 22 transition metals missed by 0.4 eV per atom on average, and a compound carries its elements' errors in proportion.", "The states at the Fermi level are averaged over about 0.1 eV.", "The formation energy is relative to hcp Hf, ferromagnetic fcc Co (lower in r²SCAN than its usual form) and fcc Cu.", "Our list of phases has no other structure of this formula, so none was compared.", "r²SCAN puts the magnetic metals Cr, Fe and Co too low in energy beside many of their compounds, so one that has been made can seem unstable, most of all where that element is among its competing phases. In our tests, the formation energies of CoSb, Co₂P, Zr₂Co, HfCo₂, FeGe, FeSi and Cr₃Si lay about 0.1 to 0.2 eV per atom above measured ones, but those of Pt's alloys with Cr or Fe (CrPt₃, FePt, FePt₃ and Fe₃Pt) lay about as far below.", "r²SCAN can give a metal moments that are too large, or that the real one lacks, and can choose the wrong order."], "structure": {"cell": {"a": 3.824, "c": 3.508}, "sites": [["Hf", "1a", 0, 0, 0], ["Co", "2e", 0, 0.5, 0.5], ["Cu", "1c", 0.5, 0.5, 0]], "relaxed_in": "r²SCAN", "before_relaxation": {"source": "a calculated one from the Alexandria database", "space_group": "P4/mmm", "cell": {"a": 3.849, "c": 3.537}, "sites": [["Hf", "1a", 0, 0, 0], ["Co", "2e", 0, 0.5, 0.5], ["Cu", "1c", 0.5, 0.5, 0]]}}, "values": {"formation_energy_eV_per_atom": -0.086, "energy_above_hull_meV_per_atom": 159, "cohesive_energy_eV_per_atom": 5.01, "band_gap_eV": 0.0, "states_at_fermi_level_per_eV_per_atom": 0.39, "unenhanced_sommerfeld_coefficient_mJ_per_K2_per_mol_of_atoms": 0.93, "density_g_per_cm3": 11.65, "volume_Å3_per_atom": 12.82, "magnetic_order": "ferromagnetic", "kind_of_order_is_decided_in_this_method": true, "net_moment_μB_per_formula_unit": 0.85, "formation_energy_with_spin_orbit_eV_per_atom": -0.094, "band_gap_with_spin_orbit_eV": 0.0, "states_at_fermi_level_with_spin_orbit_per_eV_per_atom": 0.39, "dimensions_of_bonding": 3, "is_polar": false, "nearest_neighbours_Å": {"Co–Cu": 2.59, "Hf–Co": 2.59}, "neighbours": {"Hf": "8 Co at 2.59 Å and 4 Cu at 2.70 Å [cuboctahedron]", "Co": "4 Hf at 2.59 Å, 4 Cu at 2.59 Å and 4 Co at 2.70 Å [cuboctahedron]", "Cu": "8 Co at 2.59 Å and 4 Hf at 2.70 Å [cuboctahedron]"}, "shortest_distances_of_other_pairs_Å": {"Hf–Hf": 3.51, "Cu–Cu": 3.51}, "lowest_mixture_of_other_formulas": [{"formula": "Hf2Co3Cu4", "space_group": "Fmmm", "share_of_atoms": 0.562, "formation_energy_eV_per_atom": -0.229, "structure_is_by_analogy": true}, {"formula": "Hf6Co23", "space_group": "Fm-3m", "share_of_atoms": 0.32, "formation_energy_eV_per_atom": -0.211, "structure_is_from": "the Materials Project"}, {"formula": "HfCo", "space_group": "Pm-3m", "share_of_atoms": 0.118, "formation_energy_eV_per_atom": -0.412, "structure_is_from": "the Materials Project"}], "energy_above_that_mixture_meV_per_atom": 159}, "run_times": {"relaxation_and_ground_state": ["The learned potential PET-OMat, first guess at the structure, which DFT may not use (4 atoms): 11 s on 4 vCPUs (AMD EPYC).", "r²SCAN single point, 13 runs: from 6 s (4 atoms, 180 k-points, spin-polarised) to 98 s (16 atoms, 200 k-points, spin-polarised, light settings) on 4 vCPUs, summing to 6.1 min.", "r²SCAN single point, 2 runs (spin-polarised): 18 s (8 atoms, 10×10×10 k-mesh) and 36 s (16 atoms, 1,014 k-points) on 16 vCPUs (AMD EPYC).", "r²SCAN relaxation (4 atoms, 686 k-points, spin-polarised, 5 steps): 15 s on 4 vCPUs (AMD EPYC).", "r²SCAN relaxation, 5 runs (spin-polarised): from 13 s (8 atoms, 384 k-points, 7 steps) to 71 s (16 atoms, 1,014 k-points, 5 steps) on 16 vCPUs, summing to 2.8 min.", "r²SCAN single point (8 atoms, 400 k-points, spin-polarised, light settings): 32 s on 4 vCPUs (AMD EPYC).", "r²SCAN single point with band energies (4 atoms, 4,056 k-points, bands at 356 k-points, spin-polarised): 29 s on 16 vCPUs (Intel Xeon).", "r²SCAN single point with density of states (4 atoms, 2,662 k-points, spin-polarised): 35 s on 4 vCPUs (Intel Xeon).", "r²SCAN+SOC single point with density of states (4 atoms, 2,662 k-points): 36 s on 16 vCPUs (Intel Xeon).", "Together these used 1.8 vCPU-hours."]}}